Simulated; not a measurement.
{"formula": "Ba2MgRe2N6", "space_group": "R-3m", "property": "Bader charges", "method": {"name": "r²SCAN, with Bader's analysis of the density", "program": "our DFT code", "known_error": "In our tests on over 100 crystals, our DFT code's and VASP's mean charges of an element differed by 0.01 e in the median, and by about 0.3 e at most, in perchlorates, where our DFT code's match a calculation with all the electrons."}, "notes": ["A Bader charge is not an oxidation state: in a salt it's usually smaller, and in an alloy it also counts how the atoms share the space.", "Our own script averages the atoms' charges, and gives any maximum of the density on a bond between two like atoms of a non-metal or metalloid to those atoms.", "The values leave out spin–orbit coupling.", "The remaining notes are on the crystal's structure and ground state.", "The gap in r²SCAN is typically 20 to 30% too narrow, by our tests."], "values": {"mean_charges_e": {"Ba": 1.55, "Mg": 1.75, "Re": 1.66, "N": -1.36}, "mean_basin_volumes_Å3": {"Ba": 26.3, "Mg": 5.0, "Re": 15.1, "N": 17.6}}, "structure": {"cell": {"a": 6.04, "c": 18.353}, "sites": [["Ba", "6c", 0, 0, 0.2393], ["Mg", "3a", 0, 0, 0], ["Re", "6c", 0, 0, 0.4284], ["N", "18h", 0.1641, 0.8359, 0.5954]], "relaxed_in": "r²SCAN", "starting_structure": "a calculated one from the Alexandria database"}, "ground_state": {"method": "r²SCAN", "program": "our DFT code", "energy_above_hull_meV_per_atom": 33, "magnetic_order": "none"}, "run_times": {"this_property": ["Our DFT code, r²SCAN single point with Bader charges (11 atoms, 200 k-points): 19 s on 4 vCPUs (Intel Xeon)."]}}